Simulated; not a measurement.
{"formula": "Mg4Sn2Bi", "space_group": "P2_1/m", "property": "orbital make-up of the electronic states", "method": {"name": "r²SCAN, with Löwdin's projections of the states", "program": "our DFT code", "known_error": "In our tests on 61 crystals, our DFT code and VASP agreed within 0.05 eV on a centre and 1 point on a share nine times in ten, but another choice of orbitals often changes a share by 10 to 60% of itself, and typically moves a centre by 0.1 eV, or by 0.3 for an early metal's d and 0.7 for a metal's p."}, "notes": ["Our DFT code projects the states on free atoms' orbitals, made orthogonal by Löwdin's method, and our own script averages over energy, so counts and shares are approximate.", "A shell's centre is the mean energy of the middle 80% of its filled states, over all its element's atoms, and its marks are the means around their 10% and 90% points. Its count includes its share of the bonds, so a formally empty shell has one too.", "Energies are from the Fermi level, and states are counted down to −17 eV. A shell may have gaps between its marks, so its centre is a mean and needn't be a level. Weight in a distant band can pull a mark far out, and the centre too.", "Densities of states are of both spins, and are converged to about 5%, except beside narrow peaks and in dips. Those at the Fermi level are averaged over about 0.1 eV, so beside a steep edge they take in its tail.", "The rest of the states lies in shells that aren't named, such as most elements' outer s, or in no orbital, as between the atoms. Most metals' empty p shells aren't projected on, so their neighbours' counts and shares take in part of that weight.", "These states are calculated without spin–orbit coupling, which would split Bi 6p and Sn 5p.", "The remaining notes are on the crystal's structure and ground state.", "r²SCAN puts grey tin, the reference for Sn, about 0.1 eV per atom too far below white tin, the metal (against the real difference in Mehl et al., arXiv:2010.07168). So a metal's formation energy can be about 0.1 eV too high for each Sn atom, as our fit to measured intermetallics also finds, with a wide scatter. That changes its energy above the hull only where elemental Sn is a competing phase."], "structure": {"cell": {"a": 5.887, "b": 6.264, "c": 9.434, "beta": 94.22}, "sites": [["Mg", "2e", 0.021, 0.25, 0.1832], ["Mg", "2e", 0.812, 0.25, 0.5335], ["Mg", "4f", 0.4409, 0.0002, 0.7251], ["Sn", "2e", 0.283, 0.25, 0.4698], ["Sn", "2e", 0.4974, 0.25, 0.0004], ["Bi", "2e", 0.9596, 0.25, 0.8494]], "relaxed_in": "r²SCAN", "starting_structure": "a calculated one from the Alexandria database"}, "values": {"filled_shells": {"Sn 5s": {"electrons_per_atom": 1.7, "centre_eV": -7.33, "lower_mark_eV": -9.1, "upper_mark_eV": -2.7}, "Sn 5p": {"electrons_per_atom": 3.7, "centre_eV": -2.65, "lower_mark_eV": -5.6, "upper_mark_eV": -0.5}, "Bi 6s": {"electrons_per_atom": 1.9, "centre_eV": -10.97, "lower_mark_eV": -11.7, "upper_mark_eV": -6.2}, "Bi 6p": {"electrons_per_atom": 4.1, "centre_eV": -2.54, "lower_mark_eV": -5.1, "upper_mark_eV": -0.7}}, "states_at_the_fermi_level_per_eV_per_atom": 0.41, "mean_states_per_eV_per_atom_in_ranges_from_the_fermi_level": {"−1.5 to 0 eV": 0.42, "−0.3 to 0 eV": 0.45, "0 to 0.3 eV": 0.37, "0 to 1.5 eV": 0.35}, "shares_at_the_fermi_level_percent": {"Sn 5p": 47, "Bi 6p": 18, "Sn 5s": 3, "Bi 6s": 1, "the rest": 31}, "states_at_the_fermi_level_per_eV_per_atom_of_its_element": {"Sn 5s": 0.046, "Sn 5p": 0.68, "Bi 6s": 0.024, "Bi 6p": 0.52}}, "ground_state": {"method": "r²SCAN", "program": "our DFT code", "energy_above_hull_meV_per_atom": 163, "magnetic_order": "none"}, "notes_on_the_results": {"notes": ["Within 1.5 eV of the Fermi level the density of states, per eV and atom and averaged over about 0.1 eV, is highest (0.47) at −0.25 eV. Within 1.5 eV of the Fermi level it is lowest (0.30) at +0.65 eV."]}, "run_times": {"this_property": ["Our DFT code, r²SCAN single point with density of states (14 atoms, 144 k-points, 847-point k-mesh for the density of states): 1.7 min on 16 vCPUs (Intel Xeon)."]}}